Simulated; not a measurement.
{"title": "The residual resistivity of HfN (rock salt) with C on sites of N, 12.0 for each 100 of all its sites, which is 24% of its N sites", "composition, at.%": {"Hf": 50.0, "N": 38.0, "C": 12.0}, "the perfect crystal": "HfN (rock salt), Fm-3m (225)", "series": ["The residual resistivity of HfN (rock salt) with C on sites of N", "The residual resistivity of HfN (rock salt) with defects, about 12 for each 100 of all the crystal's sites", "The residual resistivity of nitrides with C on sites of N, about 12 for each 100 of all the crystal's sites"], "method": "The Kubo–Greenwood formula, summed by our own script on the levels and velocities of plane-wave PAW DFT in VASP 6.6.1, in r²SCAN, PBEsol and LDA, all on structures that PBEsol relaxed at 520 eV on 2×2×2 k-points. Each method has one self-consistent run on each cell, on 8 other inequivalent k-points, at 400 eV, with a Gaussian smearing of 0.1 eV and the PBE PAW datasets C, N and Hf_pv. The runs have no spin, and no moments were tried. A periodic cell conducts perfectly by itself, so each one's conductivity, as a mean over directions, was summed with an added scattering rate η of 0.1 to 0.5 eV (a Lorentzian's half width), and fitted to 1/(ρ + aη) + cη. The result is the cells' mean ρ, and the extrapolation is our own. The atoms are at rest, so it leaves out phonons, as well as grain boundaries, surfaces, spin–orbit coupling and localisation beyond the cell.", "structures found by": "Three supercells of different shapes each had 104 Hf and 104 N sites. In each, 25 random N atoms were replaced by C. Each cell was shaken and relaxed on the learned potential PET-MAD, and PBEsol then relaxed its atoms and its cell. The disorder is frozen in, and wasn't annealed. We didn't calculate whether the crystal would hold so much, or would hold it in this form, so a real film may instead have other defects, clusters or a second phase.", "our tests": "We compared about 680 of our results with about 3 defects for each 100 sites, in PBEsol, with the dilute limit by another method and program, which they needn't match exactly. In hosts with ample carriers, about 530 defects with no spin gave a median of 0.99 times that limit, with four fifths between 0.78 and 1.22 times, and all between 0.3 and 2.5. Another 70 weak scatterers, whose limit is under 5 µΩ·cm, gave 0.8 to 2.3 times, and 34 that were run with spin 0.2 to 1.9. In semimetals and other hosts with few carriers, 46 gave 0.1 to 3.3 times. That leaves out the cases that we call unresolved and ten whose guests lay in another place, and no larger amount was compared. The functionals share these errors, so their spread is no bound on them.", "lab check": "This method narrowly passed its lab check on crystals. r²SCAN (or PBEsol, for three with moments) was off by a factor of 1.32 on average, where our limit for passing is 1.35, against the measured residual resistivities of 21 crystals with 2 to 26% of vacancies or solutes. It gave 0.6 to 1.3 times the measured value, but 3.5 times for one nitride whose perfect crystal is unstable. It put in the right order all ten pairs that differ only in amount, and whose measured values differ by over 20%. None had interstitials or exchanged atoms, and none was of NiAl, TiN, Ru, Mo, Rh or Ir.", "doubts": ["Some of these results are doubtful; see the notes after them."], "results": {"r²SCAN": {"the residual resistivity, in µΩ·cm": 7.8, "the same from each cell alone, µΩ·cm": [6.2, 7.6, 9.5], "the same from η of 0.2 to 0.6 eV, µΩ·cm": 8.6, "the same for the perfect crystal, which should give zero, µΩ·cm": 0.1, "states at the Fermi level, per eV and atom": 0.25, "the perfect crystal's states there": 0.28}, "PBEsol": {"the residual resistivity, in µΩ·cm": 7.0, "the same from each cell alone, µΩ·cm": [5.8, 6.9, 8.3], "the same from η of 0.2 to 0.6 eV, µΩ·cm": 7.8, "the same for the perfect crystal, which should give zero, µΩ·cm": 0.1, "states at the Fermi level, per eV and atom": 0.27, "the perfect crystal's states there": 0.29}, "LDA": {"the residual resistivity, in µΩ·cm": 7.0, "the same from each cell alone, µΩ·cm": [5.8, 6.9, 8.3], "the same from η of 0.2 to 0.6 eV, µΩ·cm": 7.7, "the same for the perfect crystal, which should give zero, µΩ·cm": 0.1, "states at the Fermi level, per eV and atom": 0.27, "the perfect crystal's states there": 0.29}}, "the methods' range, as % of their mean": 11, "the resistivity over the number of defects for each 100 of all the sites, µΩ·cm": {"r²SCAN": 0.65, "PBEsol": 0.58, "LDA": 0.58}, "each element's rough share of the states at the Fermi level within the atoms' spheres, in r²SCAN, %": {"Hf": 82, "N": 14, "C": 4}, "the relaxed cells, in PBEsol": {"density, g/cm³": 13.8, "the perfect crystal's density, g/cm³": 14.1, "swelling over the perfect crystal with as many sites, % by volume (unsure by 0.5 points or more)": 2.0, "the largest principal strain of any cell against the perfect crystal, at equal volumes, % (unsure by up to 2 points)": 0.2, "rms move of the atoms from their sites, Å": 0.02, "shortest and typical distance from an atom of the first element to the nearest of the second, Å": {"C–C": [3.18, 3.2], "C–N": [3.15, 3.18], "C–Hf": [2.22, 2.23], "N–N": [3.13, 3.17], "N–Hf": [2.23, 2.25], "Hf–Hf": [3.15, 3.17]}}, "the first cell": {"vectors, Å": [[6.777, -9.045, 6.776], [-11.299, -6.78, 0.01], [4.53, -6.781, -11.301]], "atoms, Å": [["C", 9.04, -13.59, -2.27], ["C", 0.03, -18.1, -2.26], ["C", 0.02, -15.83, -4.52], ["C", 6.76, -11.3, -2.29], ["C", -2.27, -15.8, -2.25], ["C", -2.24, -18.09, 0.02], ["C", 2.26, -9.05, -4.52], ["C", 4.53, -6.78, -4.52], ["C", 0.01, -13.55, -2.24], ["C", 4.51, -11.3, -0.02], ["C", 4.51, -13.58, 2.26], ["C", 6.79, -11.29, 2.27], ["C", -2.26, -9.04, -4.52], ["C", 0.0, -9.04, -2.24], ["C", -6.77, -11.29, -2.25], ["C", 2.24, -11.3, 2.26], ["C", 0.0, -4.52, -2.25], ["C", 6.78, -18.08, -4.53], ["C", 9.05, -15.83, -4.53], ["C", -4.5, -6.79, -0.02], ["C", -9.05, -6.78, 0.01], ["C", -4.51, -9.06, 2.26], ["C", -2.26, -15.82, -6.77], ["C", -2.26, -13.56, -9.03], ["C", 0.02, -11.3, -9.02], ["N", -2.26, -18.09, -4.56], ["N", -2.25, -9.02, -9.04], ["N", 6.77, -15.82, -2.24], ["N", 2.27, -11.32, -6.78], ["N", 4.52, -9.05, -6.79], ["N", -4.51, -13.55, -6.76], ["N", 2.28, -13.57, -4.52], ["N", 4.52, -11.32, -4.53], ["N", -4.52, -15.82, -4.52], ["N", 2.3, -15.83, -2.26], ["N", 4.52, -13.58, -2.29], ["N", -4.5, -9.04, -6.78], ["N", 4.53, -15.83, -0.02], ["N", 6.78, -13.6, -0.02], ["N", -2.25, -11.3, -6.77], ["N", 0.01, -9.03, -6.79], ["N", 2.25, -6.79, -6.77], ["N", -6.76, -11.32, -6.78], ["N", -2.26, -13.55, -4.51], ["N", 0.01, -11.31, -4.52], ["N", -4.5, -11.31, -4.52], ["N", 2.26, -11.32, -2.27], ["N", 4.52, -9.05, -2.25], ["N", -4.52, -13.55, -2.24], ["N", 0.02, -15.82, 0.04], ["N", 2.25, -13.58, -0.01], ["N", -4.52, -15.8, 0.01], ["N", -4.54, -6.79, -4.53], ["N", -2.25, -15.81, 2.27], ["N", 0.0, -6.78, -4.53], ["N", 2.27, -4.51, -4.52], ["N", -6.77, -9.01, -4.51], ["N", -2.27, -11.3, -2.24], ["N", 2.26, -6.78, -2.24], ["N", -2.27, -13.55, 0.02], ["N", -0.02, -11.3, 0.01], ["N", 2.27, -9.03, 0.01], ["N", 4.53, -6.79, 0.01], ["N", -4.52, -11.31, 0.0], ["N", -0.02, -13.57, 2.28], ["N", 4.53, -9.01, 2.26], ["N", -4.53, -13.56, 2.26], ["N", -6.78, -6.77, -2.28], ["N", 2.23, -13.57, 4.5], ["N", 4.52, -11.3, 4.54], ["N", -4.53, -15.81, 4.52], ["N", -4.53, -9.03, -2.27], ["N", -2.27, -6.77, -2.25], ["N", -9.03, -9.03, -2.24], ["N", -2.25, -9.04, 0.01], ["N", 0.01, -6.78, 0.02], ["N", 2.26, -4.52, 0.01], ["N", -6.78, -9.05, -0.01], ["N", -2.27, -11.31, 2.26], ["N", 0.0, -9.04, 2.27], ["N", 2.28, -6.78, 2.25], ["N", -6.79, -11.32, 2.26], ["N", -2.27, -13.55, 4.52], ["N", -0.02, -11.3, 4.52], ["N", 2.26, -9.03, 4.52], ["N", 4.52, -6.79, 4.5], ["N", 0.0, -18.11, -6.78], ["N", -6.79, -4.5, -0.01], ["N", 0.01, -20.35, -4.54], ["N", -2.24, -4.54, 0.01], ["N", 0.01, -2.28, 0.03], ["N", -2.22, -6.79, 2.27], ["N", 0.01, -4.52, 2.26], ["N", -4.54, -15.83, -9.03], ["N", 2.3, -15.82, -6.77], ["N", 4.53, -13.57, -6.78], ["N", 6.79, -11.3, -6.79], ["N", 2.27, -18.09, -4.53], ["N", 4.52, -15.82, -4.52], ["N", 6.77, -13.55, -4.54], ["N", 2.28, -9.06, -9.03], ["N", 4.52, -6.81, -9.03], ["N", -4.51, -11.3, -9.02], ["N", 0.02, -13.55, -6.76], ["Hf", 6.79, -13.55, -6.8], ["Hf", 2.26, -20.36, -4.51], ["Hf", 4.55, -18.07, -4.53], ["Hf", 6.8, -15.83, -4.52], ["Hf", 9.05, -13.58, -4.52], ["Hf", 0.01, -13.57, -9.05], ["Hf", 2.26, -11.31, -9.03], ["Hf", 4.52, -9.06, -9.04], ["Hf", -2.25, -18.06, -6.79], ["Hf", 0.0, -15.82, -6.78], ["Hf", 2.27, -13.57, -6.78], ["Hf", 4.53, -11.31, -6.78], ["Hf", 0.0, -18.07, -4.51], ["Hf", 2.25, -15.83, -4.52], ["Hf", 4.53, -13.57, -4.54], ["Hf", 6.79, -11.29, -4.52], ["Hf", -0.01, -20.35, -2.27], ["Hf", 2.26, -18.09, -2.26], ["Hf", 4.54, -15.82, -2.27], ["Hf", 6.8, -13.55, -2.28], ["Hf", -4.5, -13.56, -9.05], ["Hf", -2.23, -11.31, -9.04], ["Hf", 0.02, -9.06, -9.06], ["Hf", 2.26, -6.78, -9.05], ["Hf", -4.5, -15.82, -6.77], ["Hf", -2.24, -13.57, -6.79], ["Hf", 0.01, -11.29, -6.79], ["Hf", 2.26, -9.05, -6.76], ["Hf", 4.52, -6.79, -6.76], ["Hf", -2.23, -15.82, -4.51], ["Hf", 0.01, -13.58, -4.49], ["Hf", 2.26, -11.29, -4.53], ["Hf", 4.51, -9.04, -4.52], ["Hf", -2.25, -18.09, -2.26], ["Hf", 0.0, -15.83, -2.25], ["Hf", 2.24, -13.57, -2.26], ["Hf", 4.53, -11.32, -2.26], ["Hf", 0.0, -18.09, -0.01], ["Hf", 2.28, -15.84, 0.0], ["Hf", 4.52, -13.55, 0.01], ["Hf", 6.78, -11.31, -0.01], ["Hf", -4.51, -11.3, -6.78], ["Hf", -2.24, -9.04, -6.76], ["Hf", 0.0, -6.79, -6.77], ["Hf", 2.27, -4.51, -6.8], ["Hf", -4.53, -13.56, -4.5], ["Hf", -2.25, -11.29, -4.51], ["Hf", 0.0, -9.04, -4.49], ["Hf", 2.28, -6.8, -4.51], ["Hf", -4.5, -15.84, -2.26], ["Hf", -2.24, -13.57, -2.25], ["Hf", 0.0, -11.3, -2.25], ["Hf", 2.25, -9.05, -2.27], ["Hf", 4.52, -6.77, -2.27], ["Hf", -2.26, -15.84, 0.0], ["Hf", -0.01, -13.56, -0.01], ["Hf", 2.26, -11.3, 0.01], ["Hf", 4.52, -9.06, -0.01], ["Hf", -2.26, -18.08, 2.25], ["Hf", 0.0, -15.82, 2.26], ["Hf", 2.27, -13.55, 2.25], ["Hf", 4.52, -11.3, 2.25], ["Hf", -6.77, -11.31, -4.5], ["Hf", -4.5, -9.05, -4.53], ["Hf", -2.27, -6.78, -4.52], ["Hf", -0.01, -4.5, -4.5], ["Hf", -4.53, -11.29, -2.26], ["Hf", -2.25, -9.04, -2.27], ["Hf", 0.0, -6.78, -2.26], ["Hf", 2.27, -4.52, -2.25], ["Hf", -4.52, -13.56, 0.01], ["Hf", -2.27, -11.29, 0.01], ["Hf", 0.01, -9.04, -0.01], ["Hf", 2.27, -6.78, 0.01], ["Hf", -4.51, -15.84, 2.27], ["Hf", -2.28, -13.56, 2.27], ["Hf", 0.0, -11.3, 2.27], ["Hf", 2.26, -9.06, 2.26], ["Hf", 4.52, -6.78, 2.25], ["Hf", -2.26, -15.82, 4.55], ["Hf", -0.02, -13.55, 4.53], ["Hf", 2.25, -11.31, 4.52], ["Hf", 4.51, -9.05, 4.54], ["Hf", -6.78, -9.05, -2.26], ["Hf", -4.52, -6.78, -2.25], ["Hf", -2.26, -4.52, -2.27], ["Hf", 0.01, -2.26, -2.25], ["Hf", -6.78, -11.3, -0.01], ["Hf", -4.52, -9.04, 0.01], ["Hf", -2.27, -6.8, 0.01], ["Hf", 0.01, -4.53, -0.01], ["Hf", -4.53, -11.29, 2.26], ["Hf", -2.27, -9.05, 2.28], ["Hf", 0.03, -6.78, 2.28], ["Hf", 2.26, -4.53, 2.26], ["Hf", -4.52, -13.57, 4.52], ["Hf", -2.27, -11.3, 4.52], ["Hf", 0.02, -9.04, 4.53], ["Hf", -9.03, -9.02, 0.02], ["Hf", -6.77, -6.78, 0.01], ["Hf", -4.52, -4.52, 0.01], ["Hf", -2.28, -2.25, 0.01], ["Hf", -0.01, -0.01, 0.0], ["Hf", -6.77, -9.03, 2.26]]}, "notes_on_the_results": {"doubts": ["Spin–orbit coupling, which these values lack, could matter for so weak a scatterer, as the cells have 5d atoms. We haven't sized it here, but in our other runs it raised some such defects' resistivities in other hosts by half or more."]}, "run_times": ["relaxations with the learned potential PET-MAD, and not DFT, 4 runs (208 atoms): 17 to 38 s each on 4 vCPUs (AMD EPYC, Intel Xeon).", "PBEsol relaxation, in VASP, 4 runs (208 atoms): 1,002 to 2,235 s each on 32 vCPUs (AMD EPYC, Intel Xeon).", "r²SCAN single point with optical matrix elements, in VASP, 6 runs (208 atoms): 1,180 to 2,997 s each on 32 vCPUs (AMD EPYC, Intel Xeon).", "PBEsol single point with optical matrix elements, in VASP, 6 runs (208 atoms): 1,221 to 2,357 s each on 32 vCPUs (AMD EPYC, Intel Xeon).", "LDA single point with optical matrix elements, in VASP, 6 runs (208 atoms): 1,172 to 2,125 s each on 32 vCPUs (AMD EPYC, Intel Xeon)."]}